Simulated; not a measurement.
{"material": "amorphous In₉₂Hf₈ oxide", "nominal_atomic_percent": {"Hf": 3.15, "In": 36.22, "O": 60.63}, "how_its_cells_were_made": "The learned potential PET-MAD-S 1.6 cooled 6 melts of about 100 atoms (starting temperature 3100 to 3900 K) at 69 to 85 K/ps, with its pressure corrected to DFT's, to 45% of their starting temperature, and then to 300 K in a few ps. VASP, in r²SCAN+rVV10 without spin, then relaxed each glass's atoms and volume at 0 K. Springs kept the hot anions from pairing. So fast a quench leaves more disorder than a real glass has, and the composition may really crystallise or unmix.", "remarks": ["Some of these results are doubtful; see the notes after them."], "cell": "Number 2 of 5. One cell's values scatter about the glass's.", "atoms_in_the_cell": {"Hf": 3, "In": 36, "O": 60}, "structure": {"method": "A learned potential's quench, last relaxed in r²SCAN+rVV10 by our DFT code.", "cubic_cell_side_angstrom": 10.883, "positions_angstrom": {"Hf": [[8.23, 7.08, 6.07], [0.2, 8.79, 6.08], [8.07, 2.5, 7.14]], "In": [[1.18, 2.37, 2.24], [2.69, 5.98, 6.42], [1.71, 10.65, 10.74], [4.0, 2.7, 0.44], [8.56, 10.07, 8.51], [9.12, 0.33, 1.03], [9.84, 1.23, 4.34], [5.65, 4.73, 5.9], [4.89, 0.24, 8.12], [4.48, 5.56, 9.36], [4.23, 10.73, 2.21], [7.76, 5.52, 8.96], [9.29, 4.1, 1.41], [6.78, 2.46, 10.06], [10.71, 5.53, 8.03], [10.26, 2.35, 9.72], [2.37, 8.17, 8.81], [3.46, 1.72, 4.85], [0.38, 6.71, 3.45], [1.7, 5.15, 0.34], [1.46, 0.25, 7.68], [6.34, 2.25, 3.42], [6.68, 8.82, 0.18], [5.83, 8.12, 7.88], [2.85, 3.05, 8.13], [0.32, 3.78, 5.42], [6.52, 5.48, 1.18], [6.71, 10.46, 5.36], [0.96, 9.87, 3.07], [3.32, 5.02, 3.38], [3.41, 9.26, 5.08], [5.72, 7.28, 3.65], [8.5, 4.56, 4.18], [8.54, 8.43, 2.91], [3.45, 7.77, 1.38], [10.29, 7.78, 10.83]], "O": [[6.15, 6.87, 9.78], [9.78, 7.71, 4.88], [8.3, 5.37, 0.07], [5.56, 4.16, 10.76], [6.89, 3.69, 8.3], [10.48, 10.05, 7.55], [1.91, 6.39, 2.05], [9.57, 5.21, 5.9], [2.24, 9.48, 1.51], [1.4, 4.34, 7.19], [3.28, 1.37, 6.91], [6.32, 9.8, 9.1], [7.69, 10.03, 1.75], [10.04, 3.21, 3.46], [4.76, 9.31, 0.71], [10.71, 0.72, 2.41], [1.07, 7.13, 7.25], [9.88, 2.23, 6.2], [7.31, 3.95, 2.5], [10.69, 10.3, 4.8], [5.39, 1.61, 1.62], [7.07, 6.0, 4.67], [5.18, 0.61, 4.21], [2.99, 10.3, 9.04], [2.7, 10.87, 3.85], [6.69, 0.98, 6.94], [2.98, 4.06, 9.94], [4.99, 9.58, 6.48], [8.46, 1.28, 8.84], [1.56, 2.43, 4.35], [4.25, 6.23, 4.99], [4.32, 8.73, 3.31], [7.86, 0.86, 4.07], [3.9, 7.19, 7.83], [10.6, 0.45, 10.52], [1.52, 8.24, 4.44], [7.2, 8.57, 4.5], [4.58, 3.48, 4.34], [8.49, 2.3, 0.42], [9.09, 6.86, 7.97], [7.03, 7.41, 1.85], [0.17, 6.02, 10.1], [1.57, 5.34, 4.63], [4.87, 1.8, 9.5], [0.24, 3.46, 0.61], [7.2, 3.34, 5.43], [2.06, 9.48, 6.63], [2.73, 3.79, 1.82], [3.07, 6.78, 10.41], [6.59, 6.26, 7.16], [0.87, 8.88, 9.94], [4.71, 6.08, 2.15], [7.79, 8.94, 6.9], [9.47, 3.86, 8.51], [1.25, 1.89, 8.85], [10.43, 8.42, 2.04], [8.67, 8.94, 10.28], [9.55, 5.8, 2.71], [4.15, 4.55, 7.4], [2.61, 1.21, 1.07]]}}, "density": {"method": "The volume that VASP's r²SCAN+rVV10 gave after the learned potential's quench.", "known_error": "It was 4% from the measured density (root mean square) in 45 oxide glasses and dense films.", "g_per_cm3": 7.25}, "thermal_conductivity": {"method": "Calculated by the harmonic theory of Allen and Feldman, in r²SCAN+rVV10 without spin, by our plane-wave PAW DFT code. That relaxed the cell's atoms again at its volume, to 0.003 eV/Å, and found its force constants by perturbation theory, at 500 eV and Γ. They were interpolated to 4×4×4 wavevectors, with the long-ranged forces of the Born charges. A mode's diffusivity sums its couplings to the others by the heat flux, and we gave that sum's delta function a Gaussian's standard deviation of 1 meV, which is four spacings of the lower half of the modes. The modes have Bose–Einstein statistics, and the structure is frozen at every temperature. Anharmonicity, the long free paths of sound waves, any electrons' heat and a film's interfaces are left out.", "known_error": "It usually reads low, and it failed its check on films. For about 55 bulk oxide glasses at room temperature, it gave a median 0.8 of the measured value, and 0.65 to 1.1 for eight in ten. About a quarter of those were measured as diffusivities, which we multiplied by our own heat capacities. For 19 oxide and nitride films the median was 0.8 too, but that range was 0.5 to 1.6, and it predicted the changes between one laboratory's films no better than assuming none. In–Zn and In–Ga–Zn oxides read 0.45 to 0.75, and no oxide of Hf or Zr could be checked. Other temperatures are nearly unchecked, and the cold values can be much lower still, as Si₃N₄'s was at 100 K.", "cautions": ["Some of these results are doubtful; see the notes after them."], "at_300_k_w_per_m_k": 0.864, "along_x_y_and_z_at_300_k_w_per_m_k": [0.908, 0.874, 0.81], "by_temperature_w_per_m_k": {"100 K": 0.48, "150 K": 0.636, "200 K": 0.742, "250 K": 0.815, "300 K": 0.864, "400 K": 0.922, "500 K": 0.953, "600 K": 0.972}, "notes_on_the_results": {"cautions": ["In this cell, the Bragg reflections are near or over our limit for a glass, so there may be some crystalline order."]}}, "dielectric_response": {"method": "Perturbation theory in r²SCAN+rVV10 by our DFT code, on a shifted 2×2×2 mesh, with the ions' part from the harmonic modes at Γ. One soft mode can dominate that part in a cell.", "known_error": "These weren't themselves checked against measurements. In 356 oxide cells both constants were a median 2% above those of a method in VASP, whose static constant erred by about 25% against measured oxides. That one was 1.6 to 1.8 times too high for five of nine films with much La or Zr, and only 0.4 to 0.6 of the four highest measured constants, those of Nb₂O₅, SrTa₂O₆, LaLuO₃ and a bismuth borate.", "electronic_dielectric_constant": 4.53, "static_dielectric_constant": 16.8, "mean_born_charges_e": {"Hf": 4.9, "In": 3.29, "O": -2.22}}, "notes_on_the_results": {"remarks": ["1 of the 6 melts ended with crystallites or stacked layers, and is left out."]}, "run_times": ["r²SCAN+rVV10 relaxation, perturbation theory with a field and Allen–Feldman sums in our DFT code (99 atoms): 1,314 s on 16 vCPUs (AMD EPYC)."]}